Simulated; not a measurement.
{"formula": "Y2NiRh3Ge4", "space_group": "P-4m2", "property": "plasma frequency and Fermi velocity", "method": {"name": "r²SCAN", "program": "The DFT code and BoltzTraP2 26.3.1", "known_error": "In our tests on 28 metals, its plasma frequencies missed the measured ones by 13% in the median and were mostly too high, most of all in the magnets Fe and FeSn, at 1.7 and 2.6 times the measured."}, "notes": ["BoltzTraP2 interpolated the bands from 312 irreducible k-points. The sums over the Fermi surface are at 300 K, without spin–orbit coupling. The plasma frequency is Drude's, unscreened. All electrons are taken to have one mean free path λ, which isn't calculated. Correlations that make electrons heavier are left out.", "These are the figures of the magnetic order that is given, and can change much with that order."], "caution": "The crystal's structure or ground state is in some doubt; see the notes after the results.", "structure": {"cell": {"a": 4.137, "c": 10.07}, "sites": [["Y", "2g", 0, 0.5, 0.2517], ["Ni", "1a", 0, 0, 0], ["Rh", "1b", 0.5, 0.5, 0], ["Rh", "2g", 0, 0.5, 0.6314], ["Ge", "1c", 0.5, 0.5, 0.5], ["Ge", "1d", 0, 0, 0.5], ["Ge", "2g", 0, 0.5, 0.871]], "relaxed_in": "r²SCAN", "starting_structure": "a calculated one from the Alexandria database"}, "values": {"plasma_frequency_eV": 4.28, "rms_fermi_velocity_1e5_m_per_s": 4.76, "resistivity_times_mean_free_path_1e-16_ohm_m2": 13.5, "lowest_plasma_frequency_eV": 2.99, "highest_plasma_frequency_eV": 4.8, "resistivity_times_mean_free_path_along_best_axis_1e-16_ohm_m2": 10.9, "resistivity_times_mean_free_path_along_worst_axis_1e-16_ohm_m2": 25.7, "spin_polarisation_of_current_percent": 8}, "ground_state": {"method": "r²SCAN", "program": "dft", "energy_above_hull_meV_per_atom": 80, "magnetic_order": "ferromagnetic", "kind_of_order_is_decided_in_this_method": false}, "notes_on_the_results": {"notes": ["The plasma frequency is 4.80 eV in the ab plane and 2.99 along c, with a root mean square of 4.28.", "The resistivity times λ is 10.9 × 10⁻¹⁶ Ω m² in the ab plane and 25.7 along c, with a harmonic mean of 13.5.", "The mean plasma frequency is 3.15 eV for the majority spin and 2.90 eV for the minority spin, which add in squares. In these sums the two spins have 0.27 and 0.26 states per eV and atom, with root-mean-square velocities of 4.90 and 4.60 × 10⁵ m/s. With one relaxation time, the current's spin polarisation is 8%, in favour of the majority spin.", "The remaining notes are on the crystal's structure and ground state.", "The magnetic order is undecided, since the lowest states are too close to rank with confidence. DFT often gives a metal weak moments that the real one lacks, so this one's may not be real."]}, "run_times": {"this_property": ["r²SCAN single point with band energies, 5 runs (10 atoms, 576 k-points, spin-polarised): from 33 s (bands at 56 k-points) to 97 s (bands at 320 k-points) on 16 vCPUs, summing to 4.5 min.", "BoltzTraP2, band interpolation and Boltzmann transport, 3 runs (10 atoms, 17 bands): from 6 s (56 irreducible k-points) to 7 s (312 irreducible k-points) on 4 vCPUs (Intel Xeon), summing to 19 s.", "Together these used 74 vCPU-minutes."]}}